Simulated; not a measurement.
{"formula": "CeAs", "space_group": "Fm-3m", "property": "band gap", "method": {"name": "HSE06, without phonons or spin–orbit coupling", "program": "dft", "known_error": "In our tests HSE06 closed several narrow gaps, of up to 0.3 eV, and an optical one of 0.75 eV. A zero can also be false where the real crystal has a lower symmetry."}, "notes": ["The run keeps the crystal's symmetry, so it could miss a gap that needs orbitals or charges to order.", "The remaining notes are on the crystal's structure and ground state.", "r²SCAN leaves the 4f electron of trivalent Ce at the Fermi level, which can make an insulator a metal. A partly filled 4f shell has several states in r²SCAN, and a calculation can end in one that is up to 0.1 eV per atom above the lowest.", "r²SCAN+rVV10 can give a metal moments that are too large, or that the real one lacks, and can choose the wrong order."], "caution": "The crystal's structure or ground state is in some doubt; see the notes after the results.", "values": {"band_gap_eV": 0.0}, "structure": {"cell": {"a": 6.054}, "sites": [["Ce", "4a", 0, 0, 0], ["As", "4b", 0.5, 0.5, 0.5]], "relaxed_in": "r²SCAN+rVV10", "starting_structure": "a measured one from the Crystallography Open Database"}, "ground_state": {"method": "r²SCAN+rVV10", "program": "dft", "energy_above_hull_meV_per_atom": 0, "band_gap_eV": 0.0, "magnetic_order": "ferromagnetic", "kind_of_order_is_decided_in_this_method": false}, "notes_on_the_results": {"notes": ["Neither spin has a gap at the Fermi level in HSE06.", "The remaining notes are on the crystal's structure and ground state.", "The magnetic order is undecided, since the lowest states are too close to rank with confidence."]}, "run_times": {"this_property": ["HSE06 single point with band energies, 2 runs (2 atoms, 7×7×7 k-mesh, bands at 5 k-points, spin-polarised): 59 to 61 s each on 16 vCPUs (AMD EPYC).", "PBEsol+U single point, 2 runs (2 atoms, 4×4×4 k-mesh, spin-polarised): 3 s each on 4 vCPUs (AMD EPYC).", "PBEsol+U search for the lowest filling of the orbitals (2 atoms, 4×4×4 k-mesh, spin-polarised, light settings): 3 s on 4 vCPUs (AMD EPYC).", "Together these used 33 vCPU-minutes."]}}